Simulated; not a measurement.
{"material": "amorphous C₆₉B₁₆Si₁₅ at 2.917 g/cm³", "family": "covalent amorphous films", "design": {"base": "C", "second": "Si", "second_percent": 15, "third": "B", "third_percent": 16, "fourth": null, "fourth_percent": 0, "packing": 100}, "nominal_atomic_percent": {"B": 16.0, "C": 69.0, "Si": 15.0}, "method": "One cell of this glass, which learned potentials quenched from the melt and DFT then relaxed. One cell's values scatter about the glass's. Springs hindered gas molecules from forming while it was hot, and where there is Si they also hinder any O from bonding to C or H. The density is an input. So fast a quench leaves far more dangling bonds than a real film has, and the composition may really crystallise or unmix. VASP then calculated the cells in r²SCAN+rVV10 at one k-point, without spin. A learned potential proposes how the ions follow a strain or a field, and directions in which it slides are pinned. That can leave one cell's modulus a fifth too high. The moduli are Voigt's averages, an upper bound. Neighbours are counted within 0.4 Å of the sum of their covalent radii but not across four-membered rings, and their means are over the atoms other than hydrogen. The mean bond length averages each kind of bond's median, and leaves out bonds to hydrogen. The formation energy is from the elements' crystals and molecules, with no correction. The electrons' responses are plain r²SCAN's. The spectrum is of independent electrons on a finer mesh, with the empty bands raised by HSE06's shift. The index is at 633 nm, from ε∞ in a finite field, with that spectrum's dispersion.", "check_against_measurements": {"summary": "Against measurements on deposited films, at their measured densities, this method's mean error, and its root-mean-square error in a change, were: Young's modulus 15% high and 31% (9 cases, and 4 with no value); index 31% high and 76% (10 cases, and 7 with no value); dielectric constant κ 4% low and 23% (13 cases, and 1 with no value). Over amorphous materials of all sorts, they were 1% high and 2% for 50 bond lengths, and 1% high and 13% for 53 coordination numbers. The index did no better than predicting no change. No formation energy or thermal conductivity was compared.", "properties": {"Young's modulus": {"bar": "missed, with an error in a change of 31%, against a bar of 22% and 143% for predicting no change", "least_change_taken_as_resolved": "37%"}, "dielectric constant κ": {"bar": "missed, with an error in a change of 23%, against a bar of 15% and 40% for predicting no change", "least_change_taken_as_resolved": "27%"}, "mean bond length": {"bar": "missed, with an error in a change of 2.7% among films, against a bar of 2% and 22% for predicting no change", "least_change_taken_as_resolved": "4%"}, "mean coordination number": {"bar": "missed, with an error in a change of 13% (15% among films), against a bar of 10% and 69% for predicting no change", "least_change_taken_as_resolved": "17%"}}, "failed": {"refractive index": "an error in a change of 76%, against a bar of 3.5% and 18% for predicting no change"}}, "atoms_in_the_cell": {"B": 16, "C": 69, "Si": 15}, "density_g_per_cm3": 2.917, "youngs_modulus_gpa": 391.094, "mean_coordination": 3.84, "mean_bond_length_angstrom": 1.664, "formation_energy_ev_per_atom": 0.492, "pressure_gpa": 11.828, "bulk_modulus_gpa": 255.75, "shear_modulus_gpa": 157.049, "failures": [], "structure_from_the_learned_potential": {"cubic_cell_side_angstrom": 9.322, "positions_angstrom": {"B": [[7.553, 6.972, 4.953], [9.1, 8.353, 8.322], [5.742, 1.665, 8.086], [0.076, 3.858, 3.922], [1.414, 6.558, 6.838], [4.812, 3.683, 2.393], [4.726, 5.501, 8.521], [3.794, 2.763, 4.114], [2.07, 3.271, 1.979], [8.995, 4.974, 7.585], [8.144, 3.017, 5.131], [0.151, 5.909, 9.096], [2.062, 9.285, 4.523], [3.099, 2.012, 7.474], [5.059, 7.056, 8.753], [6.531, 0.834, 0.753]], "C": [[5.352, 2.116, 3.924], [0.465, 2.642, 0.152], [2.607, 3.365, 6.898], [4.217, 9.239, 0.1], [3.101, 8.559, 5.439], [2.91, 8.984, 0.707], [4.987, 9.029, 3.825], [6.818, 0.692, 7.41], [6.4, 3.117, 8.061], [5.042, 7.3, 1.862], [0.102, 1.367, 3.656], [0.552, 5.089, 1.041], [3.879, 4.252, 3.448], [7.701, 7.819, 7.643], [0.801, 1.416, 8.747], [2.237, 0.553, 1.535], [3.099, 7.11, 4.891], [4.366, 1.1, 7.276], [0.78, 7.977, 7.037], [4.549, 6.686, 4.416], [1.387, 1.371, 4.515], [7.643, 3.335, 1.427], [6.819, 0.998, 2.446], [1.783, 8.353, 3.402], [4.255, 9.321, 5.052], [1.102, 8.878, 2.213], [7.932, 9.302, 2.381], [2.079, 5.932, 2.825], [4.151, 9.028, 7.855], [5.125, 8.145, 0.574], [2.507, 4.536, 3.037], [7.046, 4.099, 5.288], [6.057, 3.219, 3.233], [9.17, 7.403, 0.304], [1.212, 6.157, 1.802], [4.052, 2.178, 0.888], [8.464, 2.413, 3.731], [6.444, 8.695, 0.22], [4.501, 3.604, 0.896], [6.201, 4.494, 4.108], [1.037, 7.581, 1.238], [5.256, 8.023, 7.506], [6.312, 6.484, 1.626], [2.458, 6.191, 5.835], [2.299, 7.107, 3.628], [7.886, 0.852, 6.549], [5.016, 5.319, 6.981], [1.254, 3.742, 0.726], [4.911, 2.374, 5.307], [4.932, 1.237, 0.314], [2.367, 7.724, 0.544], [8.446, 2.507, 0.528], [1.122, 5.564, 7.976], [1.571, 3.606, 3.67], [7.287, 2.5, 2.685], [1.848, 1.155, 7.765], [4.668, 5.134, 4.355], [8.614, 2.161, 6.423], [9.026, 0.536, 8.855], [3.752, 4.71, 0.149], [2.264, 2.475, 4.113], [6.567, 8.67, 7.972], [7.971, 1.228, 0.198], [4.525, 1.135, 5.859], [5.698, 0.837, 3.367], [6.267, 5.839, 0.152], [4.921, 7.694, 3.316], [9.219, 0.294, 2.742], [2.797, 1.877, 1.596]], "Si": [[5.671, 6.881, 6.007], [2.386, 8.802, 7.17], [8.504, 5.246, 5.545], [6.207, 3.948, 0.325], [7.075, 6.009, 3.258], [7.643, 7.851, 1.248], [8.508, 8.374, 6.058], [8.226, 3.19, 7.883], [8.599, 4.684, 2.325], [2.235, 4.271, 8.523], [1.161, 2.133, 6.306], [3.53, 4.782, 5.996], [3.605, 6.428, 0.837], [7.582, 6.154, 8.205], [5.792, 3.729, 6.482]]}}, "structure_relaxed_by_dft": {"cubic_cell_side_angstrom": 9.322, "positions_angstrom": {"B": [[7.511, 6.963, 4.943], [9.101, 8.328, 8.311], [5.742, 1.69, 8.092], [0.071, 3.9, 3.968], [1.39, 6.579, 6.839], [4.846, 3.668, 2.381], [4.717, 5.527, 8.52], [3.715, 2.822, 4.229], [2.131, 3.297, 1.926], [9.003, 4.993, 7.564], [8.165, 3.029, 5.142], [0.181, 5.893, 9.099], [2.012, 9.281, 4.542], [3.116, 2.015, 7.466], [5.057, 7.077, 8.746], [6.537, 0.823, 0.75]], "C": [[5.491, 2.087, 3.976], [0.484, 2.587, 0.154], [2.61, 3.358, 6.9], [4.214, 9.238, 0.103], [3.102, 8.564, 5.418], [2.901, 8.988, 0.688], [4.986, 9.024, 3.828], [6.872, 0.711, 7.544], [6.32, 3.149, 8.036], [5.008, 7.285, 1.864], [0.086, 1.385, 3.669], [0.552, 5.065, 1.04], [3.886, 4.205, 3.413], [7.698, 7.823, 7.613], [0.817, 1.386, 8.756], [2.234, 0.568, 1.528], [3.093, 7.103, 4.875], [4.382, 1.108, 7.269], [0.777, 7.984, 7.04], [4.533, 6.682, 4.414], [1.341, 1.354, 4.556], [7.646, 3.325, 1.389], [6.835, 1.014, 2.396], [1.767, 8.34, 3.414], [4.289, 9.301, 5.055], [1.11, 8.891, 2.215], [7.944, 9.301, 2.39], [2.11, 5.924, 2.795], [4.173, 9.026, 7.86], [5.111, 8.136, 0.588], [2.504, 4.501, 3.002], [7.041, 4.074, 5.287], [6.078, 3.213, 3.231], [9.154, 7.403, 0.3], [1.224, 6.147, 1.793], [4.073, 2.176, 0.879], [8.48, 2.439, 3.698], [6.448, 8.681, 0.24], [4.516, 3.595, 0.9], [6.197, 4.499, 4.102], [1.031, 7.577, 1.24], [5.28, 8.046, 7.509], [6.267, 6.461, 1.644], [2.451, 6.201, 5.828], [2.287, 7.094, 3.624], [7.93, 0.855, 6.594], [5.006, 5.341, 6.978], [1.245, 3.704, 0.706], [4.869, 2.372, 5.264], [4.932, 1.23, 0.326], [2.351, 7.735, 0.53], [8.402, 2.537, 0.394], [1.161, 5.594, 7.989], [1.57, 3.637, 3.769], [7.304, 2.503, 2.644], [1.89, 1.136, 7.783], [4.65, 5.096, 4.359], [8.612, 2.172, 6.441], [9.035, 0.512, 8.786], [3.758, 4.711, 0.171], [2.231, 2.479, 4.153], [6.588, 8.669, 8.014], [7.912, 1.252, 0.057], [4.528, 1.121, 5.854], [5.722, 0.846, 3.376], [6.272, 5.831, 0.176], [4.902, 7.69, 3.309], [9.222, 0.314, 2.718], [2.798, 1.877, 1.587]], "Si": [[5.66, 6.888, 6.0], [2.411, 8.786, 7.193], [8.511, 5.231, 5.555], [6.205, 3.965, 0.318], [7.044, 5.973, 3.238], [7.63, 7.824, 1.294], [8.5, 8.358, 6.046], [8.16, 3.239, 7.852], [8.595, 4.676, 2.312], [2.264, 4.277, 8.519], [1.165, 2.131, 6.345], [3.523, 4.792, 6.004], [3.597, 6.421, 0.81], [7.636, 6.209, 8.308], [5.761, 3.744, 6.455]]}}, "run_times": ["melt and quenches on learned NEPs in LAMMPS, and an anneal on PET-MAD-S 1.6, 6 runs (100 atoms): 3,623 to 7,026 s each on 4 vCPUs (AMD EPYC, Intel Xeon).", "r²SCAN+rVV10 relaxation in VASP, 6 runs (100 atoms): 346 to 787 s each on 16 vCPUs (AMD EPYC, Intel Xeon).", "r²SCAN response to a field in VASP, 4 runs (100 atoms): 915 to 1,687 s each on 16 vCPUs (AMD EPYC).", "r²SCAN+rVV10 force constants in VASP (100 atoms): 342 s on 16 vCPUs (AMD EPYC).", "r²SCAN+rVV10 elastic constants in VASP, 6 runs (100 atoms): 578 to 1,092 s each on 16 vCPUs (AMD EPYC).", "HSE06 levels in VASP, 4 runs (100 atoms): 46 to 84 s each on 16 vCPUs (AMD EPYC, Intel Xeon).", "r²SCAN optical spectrum in VASP, 4 runs (100 atoms): 204 to 243 s each on 16 vCPUs (AMD EPYC).", "a step, with no result: 4,346 s on 16 vCPUs (AMD EPYC).", "r²SCAN+rVV10 force constants in VASP, with no result, 2 runs: 226 to 325 s each on 16 vCPUs (AMD EPYC)."]}